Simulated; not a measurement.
{"formula": "FrPtIO6", "space_group": "P312", "property": "electric field gradients and quadrupole couplings", "method": {"name": "r²SCAN", "program": "dft", "known_error": "In our tests on 74 crystals, 83 quadrupole couplings of various elements lay typically 10% from the measured ones, and within 25% four times in five, though small ones can be far off."}, "notes": ["The gradients are for atoms at rest. Vzz is the tensor's principal value of largest size. A coupling is the size of eQVzz/h, for the isotope's tabulated quadrupole moment Q (Stone, IAEA, INDC(NDS)-0833, 2021).", "Spin–orbit coupling is left out, which can move the gradients at and beside Pt and I. In our tests it moved some heavy elements' by next to nothing, and Bi's in Bi₂Se₃ by over half.", "We haven't compared a gradient at Fr with measurement, so the known error doesn't cover it.", "The remaining notes are on the crystal's structure and ground state.", "Nearly all the compounds of Fr from which the hull is built are copies of like elements' compounds, so a missing competing phase is likelier than usual.", "In our tests on compounds of Rh, Ir, Pd, Pt or Au with oxygen or a halogen, the gap in r²SCAN was typically 30 to 50% narrower than HSE06's, which may itself be too wide.", "With spin–orbit coupling a gap in r²SCAN is usually too narrow, so it needn't be nearer the real one than the gap without."], "values": {"sites": {"Fr": {"Vzz_1e21_V_per_m2": -42.0, "asymmetry": 0.0}, "Pt": {"Vzz_1e21_V_per_m2": null}, "I": {"Vzz_1e21_V_per_m2": 8.17, "asymmetry": 0.0, "Vzz_axis": "along c", "isotope": "127I", "quadrupole_coupling_size_MHz": 136, "highest_NQR_line_MHz": 40.8}, "O": {"Vzz_1e21_V_per_m2": -15.0, "asymmetry": 0.73, "isotope": "17O", "quadrupole_coupling_size_MHz": 9.29, "highest_NQR_line_MHz": 2.57}}}, "structure": {"cell": {"a": 5.195, "c": 7.032}, "sites": [["Fr", "1a", 0, 0, 0], ["Pt", "1d", "1/3", "2/3", 0.5], ["I", "1f", "2/3", "1/3", 0.5], ["O", "6l", 0.3765, 0.0144, 0.6522]], "relaxed_in": "r²SCAN", "starting_structure": "a guess, made by putting other elements into another crystal's structure, with its cell estimated from like compounds, by learned potentials and a fit to DFT's volumes"}, "ground_state": {"method": "r²SCAN", "program": "dft", "energy_above_hull_meV_per_atom": 3, "magnetic_order": "none"}, "notes_on_the_results": {"notes": ["In 10²¹ V/m², Vzz comes out as +3.66 (asymmetry 0.00) at Pt. That isn't given as a value, since it's what is left of large parts that cancel, on which our codes have disagreed.", "By Löwdin's projections, I's p orbital along the axis of Vzz holds 0.82 electrons, and the two across it 0.85 each on average. These counts move charge from anions to cations, so they compare only between sites with like neighbours, and to about 0.03 electron. In our tests an imbalance of under 0.2 electron followed the gradient poorly."]}, "run_times": {"this_property": ["r²SCAN single point with electric field gradients (9 atoms, 294 k-points): 19 s on 4 vCPUs (AMD EPYC).", "r²SCAN single point (9 atoms, 294 k-points): 31 s on 4 vCPUs (Intel Xeon).", "Together these used 3.3 vCPU-minutes."]}}